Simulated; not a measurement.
{"formula": "Ag6HfF12", "space_group": "R-3", "property": "electric field gradients and quadrupole couplings", "method": {"name": "r²SCAN", "program": "dft", "known_error": "In our tests on 74 crystals, none a known magnet or with a U, 83 quadrupole couplings lay typically 10% from the measured ones, but small ones can be far off, and in four salts with nearly degenerate d orbitals Fe's Mössbauer splittings were mostly 1.6 to 3 times too large."}, "notes": ["The gradients are for atoms at rest. Vzz is the tensor's principal value of largest size. A coupling is the size of eQVzz/h, for the isotope's tabulated quadrupole moment Q (Stone, IAEA, INDC(NDS)-0833, 2021). A site's number counts its element's sites in the structure's order.", "Spin–orbit coupling is left out, which can move the gradients at and beside Hf. In our tests it moved some heavy elements' by next to nothing, and Bi's in Bi₂Se₃ by over half.", "The gradients are those of the magnetic state, whose order, uneven filling of the orbitals or slight distortion can give a site a gradient or an asymmetry that the structure's symmetry forbids. Where it makes a site's atoms differ, the largest is given. An NQR line leaves out the hyperfine field of that order, which would split it.", "The remaining notes are on the crystal's structure and ground state.", "Without a U, r²SCAN can turn an insulating oxide or halide with moments into a metal.", "r²SCAN can give a metal moments that are too large, or that the real one lacks, and can choose the wrong order."], "caution": "Some of these results are doubtful; see the notes after them.", "structure": {"cell": {"a": 10.19, "c": 9.684}, "sites": [["Ag", "18f", 0.0374, 0.2461, 0.6449], ["Hf", "3a", 0, 0, 0], ["F", "18f", 0.0172, 0.2312, 0.3974], ["F", "18f", 0.049, 0.1815, 0.8838]], "relaxed_in": "r²SCAN", "starting_structure": "a calculated one from the Alexandria database"}, "values": {"sites": {"Ag": {"Vzz_1e21_V_per_m2": 2.65, "asymmetry": 0.4}, "Hf": {"Vzz_1e21_V_per_m2": 5.15, "asymmetry": 0.0, "Vzz_axis": "along c", "isotope": "177Hf", "quadrupole_coupling_size_MHz": 420, "highest_NQR_line_MHz": 90.0}, "F1": {"Vzz_1e21_V_per_m2": 6.27, "asymmetry": 0.46}, "F2": {"Vzz_1e21_V_per_m2": 3.25, "asymmetry": 0.32}}}, "ground_state": {"method": "r²SCAN", "program": "dft", "energy_above_hull_meV_per_atom": 28, "magnetic_order": "ferromagnetic"}, "notes_on_the_results": {"notes": ["At Ag, F1 and F2, a coarser mesh of k-points may change the gradient by up to a quarter, or by 0.04 × 10²¹ V/m² where it is small.", "The remaining notes are on the crystal's structure and ground state.", "The ground state's Fermi level lies about 0.3 eV below a gap of about 1.7 eV, with 2 holes between them for every 19 atoms."]}, "run_times": {"this_property": ["r²SCAN single point with electric field gradients, 2 runs (19 atoms, spin-polarised): 51 s (320 k-points) and 1.9 min (800 k-points) on 16 vCPUs (AMD EPYC)."]}}